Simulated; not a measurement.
{"formula": "RbLaF4", "space_group": "Pnma", "property": "electronic permittivity and Born charges", "method": {"name": "HSE06 perturbation theory, with the ions held, on the structure from r²SCAN", "program": "dft", "known_error": "In our tests of HSE06 on 19 crystals without moments, the electronic permittivity was typically 2% from the measured one, and at worst 35% too low."}, "notes": ["The indices and the reflectance, at normal incidence, hold well below the gap and above the vibrations, and the polarisability is by Clausius and Mossotti's relation. A single permittivity is a mean over directions, and the single index and the reflectance follow from the mean electronic permittivity. The principal indices are listed lowest first, and the birefringence is their spread.", "Tensors have x along a and y in the plane of a and b, and a Born tensor is that of the atom at its site's listed position, with a row for each direction of the field. An element's sites are numbered in the structure's order.", "The structure's stability wasn't tested in HSE06.", "The remaining notes are on the crystal's structure and ground state.", "The gap of a halide in r²SCAN is typically 25 to 35% too narrow, by our tests."], "structure": {"cell": {"a": 6.466, "b": 3.858, "c": 16.136}, "sites": [["Rb", "4c", 0.2237, 0.25, 0.2009], ["La", "4c", 0.2519, 0.25, 0.9413], ["F", "4c", 0.0957, 0.25, 0.8108], ["F", "4c", 0.1085, 0.25, 0.3692], ["F", "4c", 0.1344, 0.25, 0.5375], ["F", "4c", 0.4997, 0.25, 0.4436]], "relaxed_in": "r²SCAN", "starting_structure": "a measured one from the Crystallography Open Database"}, "values": {"electronic_permittivity": 2.3, "refractive_index": 1.52, "principal_refractive_indices": [1.506, 1.515, 1.53], "birefringence": 0.025, "reflectance_below_the_gap": 0.042, "electronic_polarisability_Å3_per_formula_unit": 7.27, "electronic_permittivity_tensor": [[2.3, 0, 0], [0, 2.34, 0], [0, 0, 2.27]], "born_charges_e": [{"site": "Rb", "mean": 1.27, "tensor": [[1.29, 0, 0.05], [0, 1.12, 0], [0.09, 0, 1.4]]}, {"site": "La", "mean": 3.84, "tensor": [[3.77, 0, 0.09], [0, 4.25, 0], [0.11, 0, 3.48]]}, {"site": "F1", "mean": -1.24, "tensor": [[-1.09, 0, -0.29], [0, -1.02, 0], [-0.31, 0, -1.61]]}, {"site": "F2", "mean": -1.29, "tensor": [[-1.04, 0, -0.23], [0, -1.65, 0], [-0.23, 0, -1.18]]}, {"site": "F3", "mean": -1.28, "tensor": [[-1.46, 0, 0.29], [0, -1.35, 0], [0.28, 0, -1.03]]}, {"site": "F4", "mean": -1.3, "tensor": [[-1.47, 0, -0.3], [0, -1.36, 0], [-0.28, 0, -1.07]]}]}, "ground_state": {"method": "r²SCAN", "program": "dft", "energy_above_hull_meV_per_atom": 0, "magnetic_order": "none"}, "run_times": {"this_property": ["HSE06 single point (24 atoms, 8 k-points): 16 s on 16 vCPUs (AMD EPYC).", "HSE06 DFPT permittivity and Born charges with their ground state (24 atoms, 8 k-points, further k-points of its own for the field's response): 96 s on 16 vCPUs (AMD EPYC).", "Together these used 30 vCPU-minutes."]}}